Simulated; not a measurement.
{"series": "On surfaces of ZnF₂, a metal atom takes 2 CH₃ in exchange for the surface's halide", "what_changes": "the face or the site", "about": "These values are gathered from the members' own records, and the series may have further members that aren't given here. A pair of members is compared in the methods that have both. The methods disagree on it if two put it in opposite orders, each by more than any stated margin, and it's otherwise too close to tell if one is within that margin. Signs are counted likewise. A percentage is null where the mean size is within the margin. Agreement between methods doesn't show that they're right.", "quantities": [{"quantity": "the energy to take up the last ligand from its acid, in eV", "methods_and_checks": ["A model of a step in thermal atomic layer etching. Materials and reagents are varied systematically, so this pair needn't be a known or workable etch. Each value is the energy of its equation's right side less the left, so a large positive one is a very unfavourable step. What isn't in square brackets is a gas. Each gas is the one written molecule, though some would condense or form dimers, as those of Al and Ga do strongly. Plane-wave PAW DFT, with no zero-point terms. Learned potentials proposed the structures, r²SCAN+rVV10 converged them, and any other method is a single point on those. RPBE has no dispersion term, so can put a state that dispersion binds, as it does a large adsorbed molecule, far too high. This sort missed our check against the temperatures at which chlorosilanes and TiCl₄ begin to etch fluoride powders, which tests only an order. Over 17 cases, the energy of an atom's whole removal from one flat face in r²SCAN+rVV10 put 28 of 38 like pairs (74%) in the measured order, where the mark was 75% and chance gives 50%. Those cases rest on seven slabs, and no other ligand or sort of surface was tested. With two or more ligands on the atom, one search alone can miss a far lower form. "], "members": [{"member": "ZnF₂(101)", "note": "[Zn with 1 CH₃] + CH₄ → [Zn with 2 CH₃] + HF. By a learned potential, the surface with 2 CH₃ on its Zn atom and 2 F fewer is metastable by about 1.0 eV.", "r²SCAN+rVV10": 1.92, "HSE06-D3(BJ)": 1.75, "rev-vdW-DF2": 1.7, "RPBE": 1.8, "ωB97M-V": 1.94}, {"member": "ZnF₂(110)", "note": "[Zn with 1 CH₃] + CH₄ → [Zn with 2 CH₃] + HF. With 2 CH₃, the Zn atom has moved 2.0 Å from its site, and is already partly removed. With 2 CH₃, a ligand is mainly bonded to a neighbouring Zn atom. By a learned potential, the surface with 2 CH₃ on its Zn atom and 2 F fewer is metastable by about 1.4 eV.", "r²SCAN+rVV10": 1.78, "HSE06-D3(BJ)": 1.65, "rev-vdW-DF2": 1.57, "RPBE": 1.66, "ωB97M-V": 1.77}, {"member": "ZnF₂(110) with one added ZnF₂ unit", "note": "[Zn with 1 CH₃] + CH₄ → [Zn with 2 CH₃] + HF. With 2 CH₃, the Zn atom has moved 3.5 Å from its site. By a learned potential, the surface with 2 CH₃ on its Zn atom and 2 F fewer is metastable by about 1.9 eV.", "r²SCAN+rVV10": 1.87, "HSE06-D3(BJ)": 1.86, "rev-vdW-DF2": 1.88, "RPBE": 2.38, "ωB97M-V": 1.89}], "agreement": {"margin": 0.03, "all methods but RPBE": {"on_each_member's_sign": {"agree": 3, "disagree": 0}, "on_each_pair's_order": {"agree": 2, "disagree": 1}}, "all methods": {"on_each_member's_sign": {"agree": 3, "disagree": 0}, "on_each_pair's_order": {"agree": 2, "disagree": 1}}, "HSE06-D3(BJ) against r²SCAN+rVV10": {"on_each_member's_sign": {"agree": 3, "disagree": 0}, "on_each_pair's_order": {"agree": 2, "disagree": 1}, "mean_difference": -0.103, "mean_absolute_difference_as_percent_of_the_mean_size": 5.6, "mean_absolute_difference_in_changes_between_members_as_percent_of_their_mean_size": 114.3}, "rev-vdW-DF2 against r²SCAN+rVV10": {"on_each_member's_sign": {"agree": 3, "disagree": 0}, "on_each_pair's_order": {"agree": 2, "disagree": 1}, "mean_difference": -0.14, "mean_absolute_difference_as_percent_of_the_mean_size": 7.9, "mean_absolute_difference_in_changes_between_members_as_percent_of_their_mean_size": 164.3}, "ωB97M-V against r²SCAN+rVV10": {"on_each_member's_sign": {"agree": 3, "disagree": 0}, "on_each_pair's_order": {"agree": 3, "disagree": 0}, "mean_difference": 0.01, "mean_absolute_difference_as_percent_of_the_mean_size": 0.9, "mean_absolute_difference_in_changes_between_members_as_percent_of_their_mean_size": 21.4}, "RPBE against r²SCAN+rVV10": {"on_each_member's_sign": {"agree": 3, "disagree": 0}, "on_each_pair's_order": {"agree": 2, "disagree": 1}, "mean_difference": 0.09, "mean_absolute_difference_as_percent_of_the_mean_size": 13.5, "mean_absolute_difference_in_changes_between_members_as_percent_of_their_mean_size": 450.0}}}, {"quantity": "the energy for the atom to leave with its ligands, in eV", "methods_and_checks": ["A model of a step in thermal atomic layer etching. Materials and reagents are varied systematically, so this pair needn't be a known or workable etch. Each value is the energy of its equation's right side less the left, so a large positive one is a very unfavourable step. What isn't in square brackets is a gas. Each gas is the one written molecule, though some would condense or form dimers, as those of Al and Ga do strongly. Plane-wave PAW DFT, with no zero-point terms. Learned potentials proposed the structures, r²SCAN+rVV10 converged them, and any other method is a single point on those. RPBE has no dispersion term, so can put a state that dispersion binds, as it does a large adsorbed molecule, far too high. This sort missed our check against the temperatures at which chlorosilanes and TiCl₄ begin to etch fluoride powders, which tests only an order. Over 17 cases, the energy of an atom's whole removal from one flat face in r²SCAN+rVV10 put 28 of 38 like pairs (74%) in the measured order, where the mark was 75% and chance gives 50%. Those cases rest on seven slabs, and no other ligand or sort of surface was tested. With two or more ligands on the atom, one search alone can miss a far lower form. "], "members": [{"member": "ZnF₂(101)", "note": "[Zn with 2 CH₃] → [vacancy] + Zn(CH₃)₂. By a learned potential, the surface with 2 CH₃ on its Zn atom and 2 F fewer is metastable by about 1.0 eV.", "r²SCAN+rVV10": 1.66, "HSE06-D3(BJ)": 1.52, "rev-vdW-DF2": 1.21, "RPBE": 0.06, "ωB97M-V": 1.45}, {"member": "ZnF₂(110)", "note": "[Zn with 2 CH₃] → [vacancy] + Zn(CH₃)₂. With 2 CH₃, the Zn atom has moved 2.0 Å from its site, and is already partly removed. With 2 CH₃, a ligand is mainly bonded to a neighbouring Zn atom. By a learned potential, the surface with 2 CH₃ on its Zn atom and 2 F fewer is metastable by about 1.4 eV. In r²SCAN+rVV10 the vacancy can heal by 0.7 eV.", "r²SCAN+rVV10": 1.85, "HSE06-D3(BJ)": 1.64, "rev-vdW-DF2": 1.47, "RPBE": 0.46, "ωB97M-V": 1.68}, {"member": "ZnF₂(110) with one added ZnF₂ unit", "note": "[Zn with 2 CH₃] → [vacancy] + Zn(CH₃)₂. With 2 CH₃, the Zn atom has moved 3.5 Å from its site. By a learned potential, the surface with 2 CH₃ on its Zn atom and 2 F fewer is metastable by about 1.9 eV.", "r²SCAN+rVV10": 1.07, "HSE06-D3(BJ)": 0.82, "rev-vdW-DF2": 0.63, "RPBE": -0.51, "ωB97M-V": 0.9}], "agreement": {"margin": 0.03, "all methods but RPBE": {"on_each_member's_sign": {"agree": 3, "disagree": 0}, "on_each_pair's_order": {"agree": 3, "disagree": 0}}, "all methods": {"on_each_member's_sign": {"agree": 2, "disagree": 1}, "on_each_pair's_order": {"agree": 3, "disagree": 0}}, "HSE06-D3(BJ) against r²SCAN+rVV10": {"on_each_member's_sign": {"agree": 3, "disagree": 0}, "on_each_pair's_order": {"agree": 3, "disagree": 0}, "mean_difference": -0.2, "mean_absolute_difference_as_percent_of_the_mean_size": 13.1, "mean_absolute_difference_in_changes_between_members_as_percent_of_their_mean_size": 14.1}, "rev-vdW-DF2 against r²SCAN+rVV10": {"on_each_member's_sign": {"agree": 3, "disagree": 0}, "on_each_pair's_order": {"agree": 3, "disagree": 0}, "mean_difference": -0.423, "mean_absolute_difference_as_percent_of_the_mean_size": 27.7, "mean_absolute_difference_in_changes_between_members_as_percent_of_their_mean_size": 9.0}, "ωB97M-V against r²SCAN+rVV10": {"on_each_member's_sign": {"agree": 3, "disagree": 0}, "on_each_pair's_order": {"agree": 3, "disagree": 0}, "mean_difference": -0.183, "mean_absolute_difference_as_percent_of_the_mean_size": 12.0, "mean_absolute_difference_in_changes_between_members_as_percent_of_their_mean_size": 5.1}, "RPBE against r²SCAN+rVV10": {"on_each_member's_sign": {"agree": 2, "disagree": 1}, "on_each_pair's_order": {"agree": 3, "disagree": 0}, "mean_difference": -1.52, "mean_absolute_difference_as_percent_of_the_mean_size": 99.8, "mean_absolute_difference_in_changes_between_members_as_percent_of_their_mean_size": 26.9}}}, {"quantity": "the energy of the whole removal from this site, in eV", "methods_and_checks": ["A model of a step in thermal atomic layer etching. Materials and reagents are varied systematically, so this pair needn't be a known or workable etch. Each value is the energy of its equation's right side less the left, so a large positive one is a very unfavourable step. What isn't in square brackets is a gas. Each gas is the one written molecule, though some would condense or form dimers, as those of Al and Ga do strongly. Plane-wave PAW DFT, with no zero-point terms. Learned potentials proposed the structures, r²SCAN+rVV10 converged them, and any other method is a single point on those. RPBE has no dispersion term, so can put a state that dispersion binds, as it does a large adsorbed molecule, far too high. This sort missed our check against the temperatures at which chlorosilanes and TiCl₄ begin to etch fluoride powders, which tests only an order. Over 17 cases, the energy of an atom's whole removal from one flat face in r²SCAN+rVV10 put 28 of 38 like pairs (74%) in the measured order, where the mark was 75% and chance gives 50%. Those cases rest on seven slabs, and no other ligand or sort of surface was tested. With two or more ligands on the atom, one search alone can miss a far lower form. "], "members": [{"member": "ZnF₂(101)", "note": "[surface] + 2 CH₄ → [vacancy] + Zn(CH₃)₂ + 2 HF.", "r²SCAN+rVV10": 5.52, "HSE06-D3(BJ)": 5.11, "rev-vdW-DF2": 4.68, "RPBE": 3.75, "ωB97M-V": 5.3}, {"member": "ZnF₂(110)", "note": "[surface] + 2 CH₄ → [vacancy] + Zn(CH₃)₂ + 2 HF. In r²SCAN+rVV10 the vacancy can heal by 0.7 eV.", "r²SCAN+rVV10": 5.83, "HSE06-D3(BJ)": 5.21, "rev-vdW-DF2": 4.78, "RPBE": 3.52, "ωB97M-V": 5.55}, {"member": "ZnF₂(110) with one added ZnF₂ unit", "note": "[surface] + 2 CH₄ → [vacancy] + Zn(CH₃)₂ + 2 HF.", "r²SCAN+rVV10": 4.36, "HSE06-D3(BJ)": 3.78, "rev-vdW-DF2": 3.47, "RPBE": 2.42, "ωB97M-V": 4.1}], "agreement": {"margin": 0.03, "all methods but RPBE": {"on_each_member's_sign": {"agree": 3, "disagree": 0}, "on_each_pair's_order": {"agree": 3, "disagree": 0}}, "all methods": {"on_each_member's_sign": {"agree": 3, "disagree": 0}, "on_each_pair's_order": {"agree": 2, "disagree": 1}}, "HSE06-D3(BJ) against r²SCAN+rVV10": {"on_each_member's_sign": {"agree": 3, "disagree": 0}, "on_each_pair's_order": {"agree": 3, "disagree": 0}, "mean_difference": -0.537, "mean_absolute_difference_as_percent_of_the_mean_size": 10.2, "mean_absolute_difference_in_changes_between_members_as_percent_of_their_mean_size": 14.3}, "rev-vdW-DF2 against r²SCAN+rVV10": {"on_each_member's_sign": {"agree": 3, "disagree": 0}, "on_each_pair's_order": {"agree": 3, "disagree": 0}, "mean_difference": -0.927, "mean_absolute_difference_as_percent_of_the_mean_size": 17.7, "mean_absolute_difference_in_changes_between_members_as_percent_of_their_mean_size": 14.3}, "ωB97M-V against r²SCAN+rVV10": {"on_each_member's_sign": {"agree": 3, "disagree": 0}, "on_each_pair's_order": {"agree": 3, "disagree": 0}, "mean_difference": -0.253, "mean_absolute_difference_as_percent_of_the_mean_size": 4.8, "mean_absolute_difference_in_changes_between_members_as_percent_of_their_mean_size": 4.1}, "RPBE against r²SCAN+rVV10": {"on_each_member's_sign": {"agree": 3, "disagree": 0}, "on_each_pair's_order": {"agree": 2, "disagree": 1}, "mean_difference": -2.01, "mean_absolute_difference_as_percent_of_the_mean_size": 38.3, "mean_absolute_difference_in_changes_between_members_as_percent_of_their_mean_size": 36.7}}}, {"quantity": "the energy to take up the last ligand from another reagent, in eV", "methods_and_checks": ["A model of a step in thermal atomic layer etching. Materials and reagents are varied systematically, so this pair needn't be a known or workable etch. Each value is the energy of its equation's right side less the left, so a large positive one is a very unfavourable step. What isn't in square brackets is a gas. Each gas is the one written molecule, though some would condense or form dimers, as those of Al and Ga do strongly. Plane-wave PAW DFT, with no zero-point terms. Learned potentials proposed the structures, r²SCAN+rVV10 converged them, and any other method is a single point on those. RPBE has no dispersion term, so can put a state that dispersion binds, as it does a large adsorbed molecule, far too high. This sort missed our check against the temperatures at which chlorosilanes and TiCl₄ begin to etch fluoride powders, which tests only an order. Over 17 cases, the energy of an atom's whole removal from one flat face in r²SCAN+rVV10 put 28 of 38 like pairs (74%) in the measured order, where the mark was 75% and chance gives 50%. Those cases rest on seven slabs, and no other ligand or sort of surface was tested. With two or more ligands on the atom, one search alone can miss a far lower form. "], "members": [{"member": "ZnF₂(101)", "note": "[Zn with 1 CH₃] + Al(CH₃)₃ → [Zn with 2 CH₃] + AlF(CH₃)₂. By a learned potential, the surface with 2 CH₃ on its Zn atom and 2 F fewer is metastable by about 1.0 eV.", "r²SCAN+rVV10": -0.25, "HSE06-D3(BJ)": -0.29, "rev-vdW-DF2": -0.41, "ωB97M-V": -0.18}, {"member": "ZnF₂(110)", "note": "[Zn with 1 CH₃] + Al(CH₃)₃ → [Zn with 2 CH₃] + AlF(CH₃)₂. With 2 CH₃, the Zn atom has moved 2.0 Å from its site, and is already partly removed. With 2 CH₃, a ligand is mainly bonded to a neighbouring Zn atom. By a learned potential, the surface with 2 CH₃ on its Zn atom and 2 F fewer is metastable by about 1.4 eV.", "r²SCAN+rVV10": -0.39, "HSE06-D3(BJ)": -0.39, "rev-vdW-DF2": -0.54, "RPBE": -0.4, "ωB97M-V": -0.35}, {"member": "ZnF₂(110) with one added ZnF₂ unit", "note": "[Zn with 1 CH₃] + Al(CH₃)₃ → [Zn with 2 CH₃] + AlF(CH₃)₂. With 2 CH₃, the Zn atom has moved 3.5 Å from its site. By a learned potential, the surface with 2 CH₃ on its Zn atom and 2 F fewer is metastable by about 1.9 eV.", "r²SCAN+rVV10": -0.3, "HSE06-D3(BJ)": -0.18, "rev-vdW-DF2": -0.22, "RPBE": 0.32, "ωB97M-V": -0.23}]}, {"quantity": "the energy of the whole removal from this site by that reagent, in eV", "methods_and_checks": ["A model of a step in thermal atomic layer etching. Materials and reagents are varied systematically, so this pair needn't be a known or workable etch. Each value is the energy of its equation's right side less the left, so a large positive one is a very unfavourable step. What isn't in square brackets is a gas. Each gas is the one written molecule, though some would condense or form dimers, as those of Al and Ga do strongly. Plane-wave PAW DFT, with no zero-point terms. Learned potentials proposed the structures, r²SCAN+rVV10 converged them, and any other method is a single point on those. RPBE has no dispersion term, so can put a state that dispersion binds, as it does a large adsorbed molecule, far too high. This sort missed our check against the temperatures at which chlorosilanes and TiCl₄ begin to etch fluoride powders, which tests only an order. Over 17 cases, the energy of an atom's whole removal from one flat face in r²SCAN+rVV10 put 28 of 38 like pairs (74%) in the measured order, where the mark was 75% and chance gives 50%. Those cases rest on seven slabs, and no other ligand or sort of surface was tested. With two or more ligands on the atom, one search alone can miss a far lower form. "], "members": [{"member": "ZnF₂(101)", "note": "[surface] + 2 Al(CH₃)₃ → [vacancy] + Zn(CH₃)₂ + 2 AlF(CH₃)₂.", "r²SCAN+rVV10": 1.18, "HSE06-D3(BJ)": 1.03, "rev-vdW-DF2": 0.47, "RPBE": -0.37, "ωB97M-V": 1.07}, {"member": "ZnF₂(110)", "note": "[surface] + 2 Al(CH₃)₃ → [vacancy] + Zn(CH₃)₂ + 2 AlF(CH₃)₂. In r²SCAN+rVV10 the vacancy can heal by 0.7 eV.", "r²SCAN+rVV10": 1.49, "HSE06-D3(BJ)": 1.13, "rev-vdW-DF2": 0.57, "RPBE": -0.6, "ωB97M-V": 1.32}, {"member": "ZnF₂(110) with one added ZnF₂ unit", "note": "[surface] + 2 Al(CH₃)₃ → [vacancy] + Zn(CH₃)₂ + 2 AlF(CH₃)₂.", "r²SCAN+rVV10": 0.02, "HSE06-D3(BJ)": -0.3, "rev-vdW-DF2": -0.73, "RPBE": -1.7, "ωB97M-V": -0.13}], "agreement": {"margin": 0.03, "all methods but RPBE": {"on_each_member's_sign": {"agree": 2, "disagree": 0, "too_close_to_tell": 1}, "on_each_pair's_order": {"agree": 3, "disagree": 0}}, "all methods": {"on_each_member's_sign": {"agree": 0, "disagree": 2, "too_close_to_tell": 1}, "on_each_pair's_order": {"agree": 2, "disagree": 1}}, "HSE06-D3(BJ) against r²SCAN+rVV10": {"on_each_member's_sign": {"agree": 2, "disagree": 0, "too_close_to_tell": 1}, "on_each_pair's_order": {"agree": 3, "disagree": 0}, "mean_difference": -0.277, "mean_absolute_difference_as_percent_of_the_mean_size": 30.9, "mean_absolute_difference_in_changes_between_members_as_percent_of_their_mean_size": 14.3}, "rev-vdW-DF2 against r²SCAN+rVV10": {"on_each_member's_sign": {"agree": 2, "disagree": 0, "too_close_to_tell": 1}, "on_each_pair's_order": {"agree": 3, "disagree": 0}, "mean_difference": -0.793, "mean_absolute_difference_as_percent_of_the_mean_size": 88.5, "mean_absolute_difference_in_changes_between_members_as_percent_of_their_mean_size": 14.3}, "ωB97M-V against r²SCAN+rVV10": {"on_each_member's_sign": {"agree": 2, "disagree": 0, "too_close_to_tell": 1}, "on_each_pair's_order": {"agree": 3, "disagree": 0}, "mean_difference": -0.143, "mean_absolute_difference_as_percent_of_the_mean_size": 16.0, "mean_absolute_difference_in_changes_between_members_as_percent_of_their_mean_size": 4.1}, "RPBE against r²SCAN+rVV10": {"on_each_member's_sign": {"agree": 0, "disagree": 2, "too_close_to_tell": 1}, "on_each_pair's_order": {"agree": 2, "disagree": 1}, "mean_difference": -1.79, "mean_absolute_difference_as_percent_of_the_mean_size": 199.3, "mean_absolute_difference_in_changes_between_members_as_percent_of_their_mean_size": 36.7}}}]}